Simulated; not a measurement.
{"formula": "CuGaS2", "space_group": "I-42d", "property": "the elastic constants, and the bulk, shear and Young's moduli, in HSE06", "method": {"name": "small strains in HSE06, starting from the crystal as relaxed in HSE06", "program": "dft", "run_in": "HSE06", "as_run": ["The DFT code strained the relaxed crystal in HSE06. Its stresses are corrected for a coarse k-mesh by runs of r²SCAN."], "in_general": "The crystal is relaxed in HSE06, with D3 dispersion if its ground state is in HSE06+D3 or has layers, chains or molecules, and strained slightly along each independent direction, in its magnetic order. Each cell's atoms are relaxed on a coarse k-mesh, and r²SCAN's change of stress on a fine one corrects for that, except in magnetic, correlated or nearly gapless insulators. The moduli are Hill's means at 0 K. The DFT code relaxes the crystal and each strained cell's atoms, and gives the stresses. Our own scripts combine them and fit the constants."}, "notes": ["The DFT code strained the relaxed crystal in HSE06. Its stresses are corrected for a coarse k-mesh by runs of r²SCAN."], "values": {"bulk_modulus_in_HSE06_in_GPa": 79, "shear_modulus_in_HSE06_in_GPa": 38, "Young's_modulus_in_HSE06_in_GPa": 97}, "structure": {"cell": {"a": 5.362, "c": 10.54}, "sites": [["Cu", "4a", 0, 0, 0], ["Ga", "4b", 0, 0, 0.5], ["S", "8d", 0.2551, 0.25, 0.125]], "relaxed_in": "HSE06", "starting_structure": "a measured one from the Crystallography Open Database"}, "notes_on_the_results": {"notes": ["Elastic constants in GPa (atoms relaxed under strains of about 1%, x along a and y in the plane of a and b): C₁₁ = 109, C₁₂ = 61.9, C₁₃ = 64.7, C₃₃ = 113, C₄₄ = 51.8, C₆₆ = 51.7.", "A polycrystal, by Hill's mean: bulk modulus 79.2 GPa, shear modulus 37.6 GPa, Young's modulus 97.3 GPa, Poisson's ratio 0.30.", "Held at the hybrid's lattice and not its own, and with its atoms relaxed, r²SCAN gives a bulk modulus of 78.2 GPa and a shear modulus of 39.1 GPa."]}, "run_times": {"this_calculation": ["r²SCAN relaxation in a fixed cell for the elastic constants, 3 runs (8 atoms, 147 k-points): from 66 s (3 steps) to 2.3 min (5 steps) on 4 vCPUs (Intel Xeon), summing to 5.6 min.", "r²SCAN relaxation in a fixed cell for the elastic constants, 2 runs (8 atoms, 147 k-points, 5 steps): 31 to 45 s each on 16 vCPUs (AMD EPYC).", "HSE06 relaxation in a fixed cell for the elastic constants, 4 runs (8 atoms, 32 k-points): from 68 s (3 steps) to 4.1 min (4 steps) on 16 vCPUs, summing to 9.3 min.", "r²SCAN single point for the elastic constants, 8 runs (8 atoms): from 5 s (32 k-points) to 18 s (147 k-points) on 4 vCPUs (Intel Xeon), summing to 80 s.", "Together these used 3.3 vCPU-hours."]}}